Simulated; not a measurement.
{"formula": "La2RhIr4B4", "space_group": "Fmmm", "property": "relaxed structure and formation energy", "method": {"name": "r²SCAN", "program": "our DFT code", "known_error": "On alloys and other crystals with few anions or none in our tests, it missed measured formation enthalpies by 0.05 eV per atom and volumes by 1.5% on average. Its competing phases and elements may have used any of our builds. Put on one zero, their energies agreed within 0.13 meV per atom in nine of ten, but about one magnetic run in fifty ended in another state."}, "notes": ["A learned potential took the relaxation's first steps, and DFT finished it. No distortion of lower symmetry was looked for, except any that an order of spins or orbitals brings, so the crystal may be unstable against one.", "The values with spin–orbit coupling rest on a further run, with no atom moved. All the others leave it out. In our tests on six compounds, our DFT code and VASP differed by 0.01 eV per atom on average in the coupling's effect on the formation energy.", "The hull is built from a list of measured and predicted phases of these elements, in the same method. Most of those were relaxed by a learned potential and then loosely by DFT, which in a few left the potential's cell as it was.", "In our tests the cohesive energies of 22 transition metals missed by 0.4 eV per atom on average, and a compound carries its elements' errors in proportion.", "The states at the Fermi level are averaged over about 0.1 eV.", "A label such as Ir1 counts that element's sites, in the structure's order.", "The formation energy is relative to double hcp La, fcc Rh, fcc Ir and α-rhombohedral B.", "Our list of phases has no other structure of this formula, so none was compared."], "values": {"formation_energy_eV_per_atom": -0.793, "energy_above_hull_meV_per_atom": 18, "cohesive_energy_eV_per_atom": 6.84, "band_gap_eV": 0.0, "states_at_fermi_level_per_eV_per_atom": 0.28, "unenhanced_sommerfeld_coefficient_mJ_per_K2_per_mol_of_atoms": 0.67, "density_g_per_cm3": 12.45, "volume_Å3_per_atom": 14.46, "magnetic_order": "none", "formation_energy_with_spin_orbit_eV_per_atom": -0.78, "band_gap_with_spin_orbit_eV": 0.0, "states_at_fermi_level_with_spin_orbit_per_eV_per_atom": 0.29, "dimensions_of_bonding": 3, "is_polar": false, "nearest_neighbours_Å": {"Ir–B": 2.14, "Rh–B": 2.2, "La–B": 3.07}, "neighbours": {"La": "8 B (2 at 3.07, 4 at 3.23 and 2 at 3.41 Å), 8 Ir (4 at 3.13 and 4 at 3.30 Å), 3 La (1 at 3.21 and 2 at 3.72 Å) and 2 Rh at 3.21 Å", "Rh": "4 B at 2.20 Å, 4 Ir at 2.88 Å and 4 La at 3.21 Å", "Ir1": "4 B at 2.21 Å, 4 Ir (2 at 2.78 and 2 at 2.84 Å), 2 Rh at 2.88 Å and 4 La at 3.30 Å", "Ir2": "4 B at 2.14 Å, 4 Ir (2 at 2.78 and 2 at 2.84 Å) and 4 La at 3.13 Å", "B": "4 Ir (2 at 2.14 and 2 at 2.21 Å), 1 Rh at 2.20 Å and 3 La (1 at 3.07 and 2 at 3.23 Å)"}, "lowest_mixture_of_other_formulas": [{"formula": "La2Ir5B4", "space_group": "Fmmm", "share_of_atoms": 0.5, "formation_energy_eV_per_atom": -0.805, "structure_is_by_analogy": true}, {"formula": "La2Rh2Ir3B4", "space_group": "Fmmm", "share_of_atoms": 0.5, "formation_energy_eV_per_atom": -0.816, "structure_is_from": "OQMD"}], "energy_above_that_mixture_meV_per_atom": 18}, "structure": {"cell": {"a": 5.555, "b": 10.099, "c": 11.346}, "sites": [["La", "8i", 0, 0, 0.3588], ["Rh", "4a", 0, 0, 0], ["Ir", "8e", 0.25, 0.25, 0], ["Ir", "8f", 0.25, 0.25, 0.25], ["B", "16m", 0, 0.1621, 0.1299]], "relaxed_in": "r²SCAN", "before_relaxation": {"source": "a calculated one from the Open Quantum Materials Database", "space_group": "Fmmm", "cell": {"a": 5.573, "b": 10.14, "c": 11.385}, "sites": [["La", "8i", 0, 0, 0.3582], ["Rh", "4a", 0, 0, 0], ["Ir", "8e", 0.25, 0.25, 0], ["Ir", "8f", 0.25, 0.25, 0.25], ["B", "16m", 0, 0.1611, 0.1303]]}}, "notes_on_the_results": {"notes": ["No lower state came from starting with parallel or opposed spins."]}, "run_times": {"relaxation_and_ground_state": ["The learned potential PET-MAD, first guess at the structure, which DFT may not use (11 atoms): 13 s on 4 vCPUs (AMD EPYC).", "Our DFT code, r²SCAN single point, 6 runs (11 atoms): from 11 s (4×4×4 k-mesh, spin-polarised) to 24 s (240 k-points, spin-polarised, light settings) on 4 vCPUs (AMD EPYC), summing to 1.7 min.", "Our DFT code, r²SCAN single point, 5 runs: from 10 s (11 atoms, 640 k-points) to 26 s (22 atoms, 128 k-points, spin-polarised, light settings) on 16 vCPUs (AMD EPYC), summing to 85 s.", "Our DFT code, r²SCAN relaxation (11 atoms, 256 k-points, 6 steps): 11 s on 16 vCPUs (AMD EPYC).", "Our DFT code, r²SCAN single point with band energies (11 atoms, 7×7×7 k-mesh, bands at 258 k-points): 11 s on 16 vCPUs (AMD EPYC).", "Our DFT code, r²SCAN single point with density of states (11 atoms, 162 k-points, 1,296-point k-mesh for the density of states): 13 s on 16 vCPUs (AMD EPYC).", "Our DFT code, r²SCAN+SOC single point with density of states (11 atoms, 162 k-points, 1,296-point k-mesh for the density of states): 34 s on 16 vCPUs (AMD EPYC).", "Together these used 49 vCPU-minutes."]}}